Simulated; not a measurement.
{"formula": "WMo2Se2S4", "space_group": "P3m1", "property": "point defect", "of": {"defect": "S vacancy", "site": ["S", "1b", "1/3", "2/3", 0.4248]}, "method": {"name": "r²SCAN+rVV10 supercell at one k-point, searched from several starting structures in PBEsol, corrected for its size, and set against HSE06's band edges", "program": "VASP 6.6.1, with our DFT code for the band edges and the permittivity, our DFT code for the search for higher spins, and pydefect 0.10.1 for the correction", "known_error": "Seven anion vacancies' levels were 0.6 eV from measured ones on average; formation energies were 0.5 eV off for Schottky and Frenkel pairs, nearly all in halides, and a like calculation of neutral oxygen vacancies was 0.8 eV off."}, "caution": "Some of these results are doubtful; see the notes after them.", "structure": {"cell": {"a": 3.212, "c": 19.619}, "sites": [["W", "1a", 0, 0, 0], ["Mo", "1a", 0, 0, 0.3461], ["Mo", "1b", "1/3", "2/3", 0.6725], ["Se", "1a", 0, 0, 0.5864], ["Se", "1a", 0, 0, 0.7587], ["S", "1b", "1/3", "2/3", 0.0789], ["S", "1b", "1/3", "2/3", 0.2674], ["S", "1b", "1/3", "2/3", 0.4248], ["S", "1b", "1/3", "2/3", 0.921]], "relaxed_in": "r²SCAN+rVV10", "starting_structure": "a calculated one from the Alexandria database"}, "values": {"host_band_gap_eV": 1.15, "stable_charges": [0, -1], "transition_levels": [{"charges": "0/-1", "above_valence_band_eV": 0.91, "below_conduction_band_eV": 0.24}], "formation_energy_with_fermi_level_at_valence_band_top_eV": {"0": 1.93, "-1": 2.84, "-2": 4.2}, "formation_energy_with_fermi_level_in_mid_gap_eV": 1.93, "growth_for_these_energies": {"favours_the_defect": "most", "chemical_potentials_from_elements_at_0_K_eV": {"S": -1.38}, "in_equilibrium_with": ["the phases into which the crystal would decompose, in its place", "elemental W", "solid WS₂ from the Materials Project"]}, "opposite_growth": {"chemical_potentials_from_elements_at_0_K_eV": {"S": -0.35}, "in_equilibrium_with": ["the phases into which the crystal would decompose, in its place", "elemental Se", "solid MoS₂ from the Materials Project", "solid Mo₃Se₄S₂ from our own calculations"], "adds_to_formation_energy_eV": 1.02}, "unpaired_electrons": {"0": 0, "-1": 1}, "capture_of_a_carrier": {"charge_before": -1, "captures": "hole", "zero_phonon_line_eV": 0.9, "relaxation_energy_eV": 0.09, "mean_phonon_energy_meV": 28, "huang_rhys_factor": null, "classical_barrier_to_nonradiative_capture_eV": null, "emission_peak_if_radiative_eV": 0.82, "emission_width_at_300_K_eV": 0.16}}, "ground_state": {"method": "r²SCAN+rVV10", "program": "our DFT code", "energy_above_hull_meV_per_atom": 20, "magnetic_order": "none"}, "notes_on_the_results": {"notes": ["Charges from +2 to −2 were calculated, in a supercell of 81 atoms whose images lie 9.6 Å apart. There, at one mean-value k-point, away from Γ, VASP relaxed eleven defect structures with PBEsol, and then, with r²SCAN+rVV10, the best at each charge that the defect held. A relaxation stops, often at its first step in the second functional, once it is predicted to gain under 4 meV more in the first or 8 meV in the second, and that gain is counted. One that runs out of steps may have up to 50 meV left. The size correction (after Kumagai and Oba) uses a static permittivity taken as 5.2 to 14.5 by axis. In our DFT code's perturbation theory with r²SCAN a polar vibration is too near zero in frequency to fix the permittivity, and that vibration is taken as real and very soft. Of three sites it is on the one that is lowest at a charge of +2, by 0.22 and 0.26 eV in PBEsol. Its other charges were started only there, and on another site its levels may differ. Of the four sites that S has, only three were calculated.", "Aligned by the mean electrostatic potential, HSE06's valence-band top lies 0.24 eV below r²SCAN+rVV10's, and its conduction-band bottom 0.07 eV above r²SCAN+rVV10's, whose gap is 0.84 eV with the supercell's settings. These values leave out spin–orbit coupling, which narrows the ground state's gap by 0.02 eV. Unless it is said below, a deep level stays put while those edges move, so its depth changes by that edge's shift.", "At a charge of 0, its 3 nearest Mo (at first 2.41 Å away) move about 0.05 Å inwards. At a charge of −1, with one unpaired electron and 58% of the atoms' spin on one Mo, its 3 nearest Mo (at first 2.41 Å away) move by under 0.05 Å on average.", "These energies put the crystal 20 meV per atom above its competing phases of other formulas, which is within the functional's error, so it is taken as level with them, which narrows the chemical potentials' range or fixes them.", "Where a closed shell's last filled and first empty orbitals lay close in energy and were at least partly localised, our DFT code relaxed it in r²SCAN+rVV10 both without spin and as a triplet. For the charge of −2, where they lay 0.04 eV apart, the triplet was then relaxed in VASP too, and there it lies 0.02 eV lower than the closed shell once the spread carriers have moved with the band edges (0.09 eV lower before), and so takes its place. So the spin at −2 is unsure in r²SCAN+rVV10. No state with opposed spins and no net moment was sought.", "At a charge of −1 the defect can capture a hole from the valence-band top, which frees 0.90 eV. The atoms then move, by 1.3 amu^½ Å in mass-weighted distance, and give 0.09 eV to phonons, so the emission peaks at 0.82 eV. By the forces that set off that motion, the phonons' mean energy is 28 meV. That makes the band 0.11 eV wide at half its height in the cold, and 0.16 eV at 300 K. The classical barrier to capture and the Huang–Rhys factor are too sensitive to the small forces that were left on the initial structure to be given. Any error in HSE06's gap passes into these energies. Stiff modes rule the phonons' mean energy, so a Huang–Rhys factor made from it would be a lower bound. In our tests in GaN, this method's emission peaks were 0.15 to 0.9 eV too low.", "At a charge of −2, where it isn't stable, the last carriers may be the band's own, which only so small a cell holds near the defect.", "The remaining notes are on the crystal's structure and ground state.", "At its size, the gap in r²SCAN+rVV10 is typically 20 to 40% too narrow, by our tests, and can be under half the real one."]}, "run_times": {"this_property": ["Our DFT code, r²SCAN single point, 2 runs (9 atoms): 10 s (98 k-points) and 17 s (288 k-points) on 4 vCPUs (AMD EPYC).", "Our DFT code, r²SCAN single point with band energies (9 atoms, 200 k-points, bands at 122 k-points): 13 s on 16 vCPUs (AMD EPYC).", "Our DFT code, r²SCAN single point with band energies, 2 runs (9 atoms, 200 k-points): 15 s (bands at 9 k-points) and 26 s (bands at 50 k-points) on 4 vCPUs (AMD EPYC).", "Our DFT code, HSE06 single point with band energies (9 atoms, 144 k-points, bands at 4 k-points): 2.1 min on 16 vCPUs (AMD EPYC).", "Our DFT code, HSE06 single point (9 atoms, 144 k-points): 59 s on 16 vCPUs (Intel Xeon).", "Our DFT code, r²SCAN single point with band energies (9 atoms, 144 k-points, bands at 4 k-points): 9 s on 4 vCPUs (AMD EPYC).", "Our DFT code, r²SCAN DFPT Γ-point phonons, permittivity and Born charges with their ground state (9 atoms, 200 k-points, further k-points of its own for the field's response): 36 s on 16 vCPUs (AMD EPYC).", "pydefect, finite-size charge corrections, 14 runs: 2 to 4 s each on 4 vCPUs, summing to 41 s.", "Our DFT code, r²SCAN+rVV10 relaxation of a supercell's atoms, to compare its spins, 2 runs (80 atoms, 1 k-point): 3.2 min (2 steps) and 12 min (spin-polarised, 3 steps) on 4 vCPUs (Intel Xeon).", "Its runs, timed or not, include those on the perfect crystal, and any on an element, but not those behind its hull of competing phases."]}}